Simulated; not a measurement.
{"formula": "TiPdP", "space_group": "Pnma", "property": "magnetic ordering temperature, exchange couplings and magnons", "method": {"name": "r²SCAN linear response, with a classical Monte Carlo", "program": "The DFT code and UppASD 6.0.2"}, "notes": ["The spins are turned slightly, with all the electrons free to relax, and the energy is mapped on E = −Σ J e·e over pairs of unit vectors, so a positive J favours parallel spins.", "The Curie–Weiss temperature is much rougher than an ordering temperature, and can have the wrong sign where couplings compete.", "A coupling's neighbours are the number of such pairs that an atom of its first site has, on average.", "The remaining notes are on the crystal's structure and ground state.", "r²SCAN can give a metal moments that are too large, or that the real one lacks, and can choose the wrong order."], "caution": "Some of these results are doubtful; see the notes after them.", "structure": {"cell": {"a": 6.268, "b": 3.743, "c": 7.351}, "sites": [["Ti", "4c", 0.0333, 0.25, 0.1701], ["Pd", "4c", 0.1445, 0.25, 0.5647], ["P", "4c", 0.2452, 0.25, 0.8747]], "relaxed_in": "r²SCAN", "starting_structure": "a calculated one from the Alexandria database"}, "values": {"curie_temperature_K": 138, "mean_field_temperature_K": 215, "curie_weiss_temperature_K": 215, "model_keeps_the_order": true, "magnon_bandwidth_meV": 255, "spin_wave_stiffness_meV_Å2": 138, "exchange_stiffness_pJ_per_m": 1.0, "mean_spins_with_what_they_induce_μB": {"Ti": 0.81}, "chief_couplings": [{"pair": "Ti–Ti", "distance_Å": 3.15, "neighbours": 2, "J_meV": 17.0}, {"pair": "Ti–Ti", "distance_Å": 3.35, "neighbours": 2, "J_meV": 5.1}, {"pair": "Ti–Ti", "distance_Å": 3.74, "neighbours": 2, "J_meV": -1.7}, {"pair": "Ti–Ti", "distance_Å": 4.94, "neighbours": 4, "J_meV": 2.0}, {"pair": "Ti–Ti", "distance_Å": 5.02, "neighbours": 4, "J_meV": 2.7}, {"pair": "Ti–Ti", "distance_Å": 5.22, "neighbours": 2, "J_meV": 2.7}, {"pair": "Ti–Ti", "distance_Å": 6.93, "neighbours": 2, "J_meV": -1.8}]}, "ground_state": {"method": "r²SCAN", "program": "dft", "energy_above_hull_meV_per_atom": 12, "magnetic_order": "ferromagnetic", "kind_of_order_is_decided_in_this_method": false}, "notes_on_the_results": {"notes": ["In this calculation it is a metal. The moment on Pd (0.10 μB) counts as induced, and not as a spin. Induced moments are by Hirshfeld's partitioning.", "All of one atom's couplings add up to: Ti +55.5 meV. The model fades them out between 12 and 24 Å, and each sum is of the faded ones, though the chief couplings are given whole.", "In the model this order is stable against every small turn, so no spiral, canting or other order lies lower.", "Moments this small change their size as they turn, which the model leaves out, so the temperatures may be wrong by a factor of two or more. Couplings that oppose this order cancel 39% of those that favour it. The Monte Carlo's figure is sensitive to errors in that share.", "The magnons are from linear spin-wave theory without anisotropy. Their stiffness is the geometric mean of three principal values that run from 48 to 250 meV Å². The higher magnons would be broadened by the electrons' spin flips. The model holds these small moments at a fixed size, so its magnons may be far off.", "The response is on a k-mesh of 500 points, with a smearing of 0.1 eV.", "A metal's distant couplings converge slowly. In our test on 142 metals of up to 16 atoms, by the force theorem, a k-mesh 1.5 times as fine, with the couplings faded out by 36 Å, changed the mean-field temperature by a median 1%. It changed those stiffnesses and magnon speeds that we would give as values by a median 3%, and one in ten by over 14%, and it reversed the order's stability against small turns in 9 of the metals.", "The remaining notes are on the crystal's structure and ground state.", "The magnetic order is undecided, since the lowest states are too close to rank with confidence."]}, "run_times": {"this_property": ["r²SCAN single point (12 atoms, 90 k-points, spin-polarised, light settings): 12 s on 4 vCPUs (AMD EPYC).", "r²SCAN single point with exchange couplings (12 atoms, 500 k-points, spin-polarised): 11 min on 16 vCPUs (Intel Xeon).", "UppASD, classical Heisenberg Monte Carlo temperature scan with the model's ground state and spin waves (4 spins and 2,684 couplings per cell, supercells of some thousands of spins): 4.0 min on 4 vCPUs (AMD EPYC).", "Together these used 3.3 vCPU-hours."]}}